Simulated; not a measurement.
{"film": "amorphous In–Zn oxide (In:Zn = 2:1)", "defect": "one added H", "method": "Plane-wave PAW DFT in VASP 6.6.1, with the potentials In_d, Ga_d_GW, Zn, O and H, at 450 eV, in a periodic amorphous cell of about 72 metal atoms, made self-consistent at the one k-point (¼, ¼, ¼). Each run begins with a rough one in PBEsol, which in a charged cell gives a BRMIX warning, as it starts from neutral atoms. Every run is a single point at a structure that r²SCAN relaxed in our DFT code, in a cell that a learned potential had quenched. A defect's structure is a minimum from a search about one site. It needn't be the lowest there, nor its charge the stable one. The cell has one defect for about 100 O, and a uniform background cancels any charge. Its O are matched to the perfect film's by the least movement, which also names any vacant site, and a distance from the defect is from the nearest of that site and its H. r²SCAN and LAK are meta-GGAs, and HSE06 is a screened hybrid. A quadrupole coupling, as NMR sees it, is C_Q = eQV_zz/h, where V_zz is the largest principal value in size of the electric field gradient at the nucleus, with the atoms at rest and no spin. η is that tensor's asymmetry, from 0 to 1, and near 1 the sign of C_Q means little. Q is 2.85783 for ²H, −25.58 for ¹⁷O, 772 for ¹¹⁵In, 107 for ⁷¹Ga and 122 for ⁶⁷Zn, in mb (Pyykkö, Mol. Phys. 116, 1328, 2018), the last good to 8%. The cores are frozen, so their polarisation is left out. The atoms described are any H, any hydroxyl's O, the nearest metal to any H on metal and, where electrons are trapped, the nearby metal or pair of metals whose spheres gain most s electrons in r²SCAN. Beside an H, those must also match the metals that hold the electrons in our DFT code. If that leaves no O or no metal, the most changed one is added, which is that within 4 Å whose 1s level the defect moves most, up or down. In, Ga and Zn count as bonded to O within 2.65, 2.35 and 2.5 Å, and to H within 2.45, 2.2 and 2.25, and H to O within 1.3.", "film's_making": "The film is modelled by 8 cubic, periodic and stoichiometric cells of 168 atoms, with no surface and no hydrogen of their own. A learned potential cooled each from a melt, at 30 K/ps from 1,900 to 700 K, at no pressure. Most compositions were cooled more slowly, but those like this one then tend to crystallise. r²SCAN relaxed the cells to zero pressure, though a cube keeps a shear stress of about 1 GPa, and aged them: it put a vacancy (neutral, and +2) or a proton at each O, or a hydride beside each metal atom, relaxed, undid that and relaxed again, and kept any form that was over 0.04 eV lower with no O–O or metal–metal bond. A wider search can still find lower ones. A sputtered or ALD film isn't made so, and its structure may differ.", "known_errors": "Against PySCF's r²SCAN with all electrons in 11 small molecules, the gradients at In, Ga and Zn were on average 10 to 12% too small with the usual potentials, and 2 to 4% with semicore ones, which free the next s and p shells. With either they were about 4% too small at O, and 3% too large at H. In four cells of amorphous InGaZnO₄, semicore potentials raised In's by 10%, Ga's by 9% and Zn's by 4%. No value here is corrected for that. In five defects' cells with the usual potentials, a cutoff of 600 eV or four k-points moved an element's in r²SCAN by under 1% on average. No larger cell was tried, and no second code has repeated a film.", "lab_check": "Against seven measured couplings of Zn, Ga and O in crystalline oxides and hydroxides, r²SCAN's median miss was 20%, which misses our bar of 15%, LAK's 20% and HSE06's 18%. r²SCAN's were 20 to 26% too small at three Ga, 43% at the one Zn, and up to 17% too large at three O. With semicore potentials, which we tried afterwards, its median miss was 18%. We found none at In or H, or in a film.", "series": "Quadrupole couplings: added H atoms in amorphous In–Zn oxide (In:Zn = 2:1)", "cell": {"name": "cell 1, site 95", "atoms_with_no_defect": "In48 Zn24 O96", "side_Å": 13.05, "film's_density_g/cm³": 6.48}, "charge": "−1", "hydrogen_is": "a hydroxyl", "atoms_within_4_Å_of_the_defect_or_described_below,_by_their_numbers_in_this_cell,_xyz_in_Å": "H 168: 0.00 0.00 0.00; O 147: -0.12 -0.08 0.99; O 140: 0.30 0.37 -1.58; In 38: 1.49 1.51 1.38; Zn 53: -1.54 0.07 -2.09; In 41: 0.93 -1.81 1.83; O 100: 1.59 -2.31 -0.19; O 164: -2.68 -0.86 -0.58; In 25: -2.42 -0.69 1.49; In 43: 0.97 -1.65 -2.24; O 132: 2.66 -0.30 1.59; In 5: 1.01 2.30 -2.07; Zn 59: -0.88 2.65 1.72; O 148: -2.57 1.39 1.53; O 95: -1.19 -2.16 2.28; O 162: 2.48 2.27 -0.35; O 123: -1.12 -1.68 -2.99; O 94: -2.82 1.53 -2.20; O 152: -1.43 3.63 0.02", "about_this_form": ["In r²SCAN this form's highest filled level lies over the conduction edge or within 0.3 eV of it, so in a larger cell the band may take its electrons.", "Its H is bonded as at charge +1, and metals nearby trap the two further electrons. Except in Ga-rich films with no In, such forms nearly always lie over their site's form at +1 in HSE06, even with the Fermi level at the conduction edge.", "The film doesn't go back once this defect is undone, so its changes include a lasting rearrangement."], "nuclei": [{"nucleus": "²H of atom 168", "is": "a hydroxyl's H", "neighbours_(and_how_many_O_each_metal_has)": "nearest O at 1.000 and 1.66 Å; its O has In at 2.19 Å (7 O), In at 2.29 Å (4 O), In at 2.43 Å (5 O)", "C_Q_MHz": {"r²SCAN": 0.196, "LAK": 0.194, "HSE06": 0.197}, "η": {"r²SCAN": 0.03, "LAK": 0.03, "HSE06": 0.03}}, {"nucleus": "¹⁷O of atom 147", "is": "a hydroxyl's O", "neighbours_(and_how_many_O_each_metal_has)": "In at 2.19 Å (7 O), In at 2.29 Å (4 O), In at 2.43 Å (5 O); H at 1.000 Å", "from_the_defect_Å": 1.0, "in_the_perfect_film": "Zn at 1.88 Å (4 O), In at 2.04 Å (4 O), In at 2.20 Å (5 O)", "moved_from_there_Å": 2.04, "in_the_perfect_film_in_r²SCAN": {"C_Q_MHz": 5.0, "η": 0.66}, "C_Q_MHz": {"r²SCAN": -4.54, "LAK": -4.9, "HSE06": -4.59}, "η": {"r²SCAN": 0.27, "LAK": 0.23, "HSE06": 0.26}}, {"nucleus": "¹¹⁵In of atom 38", "is": "a metal with a share of the trapped electrons", "neighbours": "O at 2.13, 2.17, 2.29 and 2.42 Å; nearest metal Zn at 2.65 Å", "from_the_defect_Å": 2.53, "in_the_perfect_film": "O at 2.03, 2.04, 2.06 and 2.18 Å; nearest metal In at 3.16 Å", "moved_from_there_Å": 0.87, "s_electrons_gained_in_r²SCAN": 0.1, "in_the_perfect_film_in_r²SCAN": {"C_Q_MHz": -286, "η": 0.76}, "C_Q_MHz": {"r²SCAN": 304, "LAK": 310, "HSE06": 322}, "η": {"r²SCAN": 0.82, "LAK": 0.88, "HSE06": 0.85}}, {"nucleus": "⁶⁷Zn of atom 59", "is": "a metal with a share of the trapped electrons", "neighbours": "O at 2.02, 2.04 and 2.11 Å; nearest metal In at 2.65 Å", "from_the_defect_Å": 3.28, "in_the_perfect_film": "O at 1.88, 1.97, 1.99 and 2.05 Å; nearest metal In at 2.95 Å", "moved_from_there_Å": 0.2, "s_electrons_gained_in_r²SCAN": 0.05, "in_the_perfect_film_in_r²SCAN": {"C_Q_MHz": 20.6, "η": 0.95}, "C_Q_MHz": {"r²SCAN": 13.8, "LAK": 14.7, "HSE06": 14.9}, "η": {"r²SCAN": 0.89, "LAK": 0.94, "HSE06": 0.91}}], "other_atoms_within_4_Å": {"columns": "the atom (and its neighbours), its distance from the defect in Å, C_Q in MHz in the perfect film in r²SCAN, the same here in r²SCAN, LAK and HSE06, and η here in r²SCAN", "rows": ["O 140 (In2Zn, was In3Zn) 1.66 2.71 -4.09 -3.89 -4.35 0.89", "Zn 53 (4 O) 2.60 19.8 24.2 24.6 24.8 0.71", "In 41 (7 O, was 6 O) 2.74 191 -116 -115 -123 0.93", "O 100 (In4) 2.81 -1.93 2.00 1.97 2.05 0.74", "O 164 (In3Zn) 2.87 -1.42 1.98 1.86 -2.14 0.99", "In 25 (5 O, was 4 O) 2.92 191 -219 -217 -231 0.13", "In 43 (6 O) 2.95 -259 153 150 162 0.95", "O 132 (In4) 3.12 -2.33 2.34 2.15 2.54 0.83", "In 5 (5 O) 3.26 165 -134 -132 -141 0.65", "O 148 (In3Zn) 3.30 3.14 2.33 2.20 2.52 0.83", "O 95 (In4, was In3) 3.36 5.53 -3.07 -2.88 -3.21 0.58", "O 162 (In3Zn) 3.38 3.43 3.92 3.62 4.10 0.12", "O 123 (In3Zn, was In2Zn) 3.61 -1.99 -2.48 -2.43 -2.57 0.47", "O 94 (In3Zn) 3.89 3.32 3.36 3.14 3.45 0.28", "O 152 (In2Zn) 3.90 5.37 5.42 5.10 5.63 0.17"]}, "run_times": ["r²SCAN ground state, with core levels and field gradients, in VASP, 2 runs (168 to 169 atoms): 673 to 677 s each on 16 vCPUs (AMD EPYC, Intel Xeon).", "LAK ground state, with core levels and field gradients, in VASP (169 atoms): 787 s on 16 vCPUs (Intel Xeon).", "HSE06 ground state, with core levels and field gradients, in VASP (169 atoms): 3,444 s on 16 vCPUs (AMD EPYC)."]}